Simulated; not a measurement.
{"formula": "Pd3Au2Sn2", "space_group": "R-3m", "property": "plasma frequency and Fermi velocity", "method": {"name": "r²SCAN", "program": "The DFT code and BoltzTraP2 26.3.1", "known_error": "In our tests on 28 metals, its plasma frequencies missed the measured ones by 13% in the median and were mostly too high, most of all in the magnets Fe and FeSn, at 1.7 and 2.6 times the measured."}, "notes": ["BoltzTraP2 interpolated the bands from 1161 irreducible k-points. The sums over the Fermi surface are at 300 K, without spin–orbit coupling. The plasma frequency is Drude's, unscreened. All electrons are taken to have one mean free path λ, which isn't calculated. Correlations that make electrons heavier are left out."], "structure": {"cell": {"a": 4.53, "c": 21.079}, "sites": [["Pd", "3a", 0, 0, 0], ["Pd", "6c", 0, 0, 0.2699], ["Au", "6c", 0, 0, 0.1356], ["Sn", "6c", 0, 0, 0.4021]], "relaxed_in": "r²SCAN", "starting_structure": "a calculated one from the Alexandria database"}, "values": {"plasma_frequency_eV": 6.4, "rms_fermi_velocity_1e5_m_per_s": 8.44, "resistivity_times_mean_free_path_1e-16_ohm_m2": 10.5, "lowest_plasma_frequency_eV": 5.2, "highest_plasma_frequency_eV": 6.92, "resistivity_times_mean_free_path_along_best_axis_1e-16_ohm_m2": 9.34, "resistivity_times_mean_free_path_along_worst_axis_1e-16_ohm_m2": 13.8}, "ground_state": {"method": "r²SCAN", "program": "dft", "energy_above_hull_meV_per_atom": 65, "magnetic_order": "none"}, "notes_on_the_results": {"notes": ["The plasma frequency is 6.92 eV in the ab plane and 5.20 along c, with a root mean square of 6.40. On their own k-mesh, these sums have 0.39 states per eV and atom at the Fermi level.", "The resistivity times λ is 9.34 × 10⁻¹⁶ Ω m² in the ab plane and 13.8 along c, with a harmonic mean of 10.5.", "The remaining notes are on the crystal's structure and ground state.", "The crystal's relaxation began in space group C2/m with 7 atoms in the primitive cell, and ended within 0.03 Å of the higher symmetry of space group R-3m."]}, "run_times": {"this_property": ["r²SCAN single point with band energies, 5 runs (7 atoms, 405 k-points): from 13 s (bands at 172 k-points) to 29 s (bands at 1,161 k-points) on 16 vCPUs (Intel Xeon), summing to 97 s.", "BoltzTraP2, band interpolation and Boltzmann transport, 3 runs (7 atoms, 5 bands): from 9 s (172 irreducible k-points) to 16 s (1,161 irreducible k-points) on 4 vCPUs (Intel Xeon), summing to 36 s.", "Together these used 28 vCPU-minutes."]}}